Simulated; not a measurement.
{"formula": "CuF2", "space_group": "Cmmm", "property": "relaxed structure and formation energy", "method": {"name": "r²SCAN", "program": "dft", "known_error": "On layered and molecular crystals in our tests, it missed measured formation enthalpies by 0.09 eV per atom on average, and without dispersion forces made volumes 4% too large. Its competing phases and elements may have used any of our builds. Put on one zero, their energies agreed within 0.13 meV per atom in nine of ten, but about one magnetic run in fifty ended in another state."}, "notes": ["The hull is built from a list of measured and predicted phases of these elements, in the same method. Most of those were relaxed by a learned potential and then loosely by DFT, which in a few left the potential's cell as it was.", "In our tests the cohesive energies of 22 transition metals missed by 0.4 eV per atom on average, and a compound carries its elements' errors in proportion.", "A label such as F1 counts that element's sites, in the structure's order.", "The formation energy is relative to fcc Cu and F₂ molecules.", "Its gap is called direct or indirect in the zone of the magnetic cell, which is twice as large as the crystal's primitive cell and folds its bands.", "r²SCAN can choose the wrong magnetic order, or give one to a crystal that really has none."], "caution": "Some of these results are doubtful; see the notes after them.", "values": {"formation_energy_eV_per_atom": -1.74, "energy_above_hull_meV_per_atom": 93, "cohesive_energy_eV_per_atom": 3.62, "band_gap_eV": 1.27, "gap_is_direct": false, "least_direct_gap_eV": 1.5, "density_g_per_cm3": 4.71, "volume_Å3_per_atom": 11.94, "magnetic_order": "antiferromagnetic", "kind_of_order_is_decided_in_this_method": true, "net_moment_μB_per_formula_unit": 0.0, "dimensions_of_bonding": 2, "is_polar": false, "nearest_neighbours_Å": {"Cu–F": 1.85}, "neighbours": {"Cu": "6 F (2 at 1.85, 2 at 1.92 and 2 at 2.53 Å)", "F1": "4 Cu (2 at 1.92 and 2 at 2.53 Å, the nearest two 180° apart)", "F2": "2 Cu at 1.85 Å (180° apart)"}, "shortest_distances_of_other_pairs_Å": {"Cu–Cu": 3.17}, "lowest_mixture_of_other_formulas": [{"formula": "Cu2F5", "space_group": "P-1", "share_of_atoms": 0.583, "formation_energy_eV_per_atom": -1.718, "structure_is_by_analogy": true}, {"formula": "Cu2F3", "space_group": "C2/c", "share_of_atoms": 0.417, "formation_energy_eV_per_atom": -1.536, "structure_is_by_analogy": true}], "energy_above_that_mixture_meV_per_atom": -98}, "measured": ["Measured on CuF2 (P21/c): cohesive energy 3.55 eV per atom (heats of formation).", "Measured on CuF2 (P21/c): density 4.85 g/cm³.", "Measured on CuF2 (P21/c): formation enthalpy -542.7 kJ/mol (298 K).", "Measured on CuF2 (P21/c): formation enthalpy -539 kJ/mol, or -1.86 eV/atom (298 K).", "Measured on CuF2 (P21/c): formation enthalpy -545.5 kJ/mol (single crystal, 298.15 K).", "Measured on CuF2 (P21/c): volume 11.57 Å³/atom (diffraction)."], "structure": {"cell": {"a": 3.836, "b": 5.052, "c": 3.696}, "sites": [["Cu", "2a", 0, 0, 0], ["F", "2b", 0.5, 0, 0], ["F", "2d", 0, 0, 0.5]], "relaxed_in": "r²SCAN", "before_relaxation": {"source": "a calculated one from the Open Quantum Materials Database", "space_group": "P-1", "cell": {"a": 3.012, "b": 3.189, "c": 3.691, "alpha": 87.59, "beta": 87.07, "gamma": 76.1}, "sites": [["Cu", "1a", 0, 0, 0], ["F", "1b", 0, 0, 0.5], ["F", "1e", 0.5, 0.5, 0]]}}, "notes_on_the_results": {"notes": ["DFT reaches this structure both by itself and after a learned potential has taken the relaxation's first steps. No distortion of lower symmetry was looked for, except any that an order of spins or orbitals brings, so the crystal may be unstable against one.", "The crystal's relaxation began in space group P-1 with 3 atoms in the primitive cell, and ended within 0.03 Å of the higher symmetry of space group Cmmm.", "Through its 6 F, Cu shares edges with 4 Cu, and corners with 6 Cu (Cu–F–Cu 180°).", "The strongest bonds, judged by their lengths, form layers, and the shortest contact between those is Cu–F at 2.53 Å. The longer bonds between the layers would make it count as three-dimensional if all were about 0.1 Å shorter, so calling it layered says little about how firmly the layers hold.", "The crystal lies 93 meV per atom above another structure of this formula, a measured one (COD 1533167) in space group P2_1/c. That structure has a formation energy of −1.833 eV per atom and 11.4 Å³ per atom, and is listed with 6 atoms in its primitive cell. On its own mesh of k-points, that structure's gap is 1.3 eV in r²SCAN (a full calculation may find another magnetic order, and a gap that differs by about 1 eV).", "Without a U, the gap in r²SCAN of a compound with moments on an open d shell can be several times too narrow."]}, "run_times": {"relaxation_and_ground_state": ["The learned potential PET-MAD, first guess at the structure, which DFT may not use (3 atoms): 8 s on 4 vCPUs (Intel Xeon).", "r²SCAN single point, 16 runs: from 6 s (3 atoms, 480 k-points, light settings) to 27 s (3 atoms, 1,152 k-points, spin-polarised) on 4 vCPUs (Intel Xeon), summing to 3.5 min.", "r²SCAN relaxation, 7 runs (spin-polarised): from 7 s (6 atoms, 588 k-points, 2 steps) to 38 s (3 atoms, 5,780 k-points, 4 steps) on 16 vCPUs, summing to 1.9 min.", "r²SCAN relaxation (3 atoms, 288 k-points, spin-polarised, 5 steps): 14 s on 4 vCPUs (Intel Xeon).", "r²SCAN single point with band energies, 3 runs (6 atoms, 588 k-points, spin-polarised): from 8 s (bands at 30 k-points) to 29 s (bands at 427 k-points) on 16 vCPUs, summing to 53 s.", "Together these used 61 vCPU-minutes."]}}